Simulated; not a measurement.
{"material": "Ti2AlC", "structure_type": "211 MAX phase", "space_group": "P6_3/mmc (194)", "method": "Plane-wave PAW DFT, on a perfect, fully ordered crystal. r²SCAN, PBEsol and RPBE each relaxed it at 0 K within its space group, and searched its primitive cell for a lower electronic or magnetic state. Each keeps its own lattice. The main method is r²SCAN, whose lattice and moments any further method takes, with no such search. Spin–orbit coupling is left out unless it's named. Each film or square line is a flawless single crystal at 295 K, with the bulk's bands, and with walls that are assumed to scatter every electron diffusely. Grain boundaries, liners, surface states and confinement are left out, so the narrowest widths only show that model's limit. It's solved in the relaxation-time approximation, in which each state takes the transport time of the nearest patch of the Fermi surface in the bulk's full Boltzmann solution for scattering by phonons. A mean is over 192 evenly spread orientations, as for long grains in series.", "lab_check": "This model passed its lab check on elemental metals' films. With diffuse faces the main method differed from 16 measured rises in resistivity of thin single-crystal films, of 6 elemental metals and nearly all from one laboratory, by 39% on average (12 too low), where our limit for passing is 50%, and gave about half of the one magnet's. It differed from 12 less certain values by a factor of 1.5 on average. An earlier study of this model missed a stricter limit on more films. Lines are unchecked. No compound has a firm check.", "conventional_cell_by_method": {"r²SCAN": {"a_A": 3.0549, "c_A": 13.7153}, "PBEsol": {"a_A": 3.0374, "c_A": 13.6355}, "RPBE": {"a_A": 3.0856, "c_A": 13.8438}}, "primitive_cell_in_r²SCAN": {"vectors_A": [[3.0549, 0.0, 0.0], [-1.5274, 2.6456, 0.0], [0.0, 0.0, 13.7153]], "fractional_sites": [["Ti", 0.3333, 0.6667, 0.0835], ["Ti", 0.6667, 0.3333, 0.5835], ["Ti", 0.6667, 0.3333, 0.9165], ["Ti", 0.3333, 0.6667, 0.4165], ["Al", 0.3333, 0.6667, 0.75], ["Al", 0.6667, 0.3333, 0.25], ["C", 0.0, 0.0, 0.0], ["C", 0.0, 0.0, 0.5]]}, "largest_difference_from_a_fuller_solution_on_the_Cartesian_axes_at_5_to_20_nm_percent": {"r²SCAN": 1.1, "PBEsol": 1.0, "RPBE": 0.9}, "widths_nm": [2, 3, 4, 5, 7, 10, 15, 20, 30, 50], "mean_resistivity_uohm_cm": {"r²SCAN": {"bulk": 16.2, "film": [74.7, 57.1, 47.8, 42.0, 35.0, 29.5, 25.0, 22.7, 20.4, 18.6], "line": [155.0, 109.0, 85.5, 71.5, 55.5, 43.4, 33.9, 29.2, 24.5, 20.9]}, "PBEsol": {"bulk": 16.6, "film": [77.6, 59.3, 49.7, 43.6, 36.3, 30.6, 25.9, 23.5, 21.0, 19.1], "line": [163.0, 114.0, 89.8, 75.0, 58.1, 45.4, 35.4, 30.4, 25.4, 21.6]}, "RPBE": {"bulk": 18.4, "film": [81.9, 62.8, 52.7, 46.3, 38.8, 32.8, 27.9, 25.4, 22.9, 21.0], "line": [168.0, 118.0, 93.4, 78.2, 60.9, 47.8, 37.5, 32.4, 27.4, 23.5]}}, "least_and_most_of_the_orientations_tried_in_r²SCAN_uohm_cm": {"film": {"5 nm": [11.7, 79.7], "10 nm": [10.0, 54.1], "20 nm": [9.14, 41.6]}, "line": {"5 nm": [20.8, 118.0], "10 nm": [15.1, 72.0], "20 nm": [11.8, 50.0]}}, "by_top_face_in_r²SCAN_uohm_cm": {"(0001), with the current along [11-20]": {"film": {"5 nm": 11.7, "10 nm": 10.0, "20 nm": 9.14}, "line": {"5 nm": 28.2, "10 nm": 18.0, "20 nm": 12.8}}, "(0001), with the current at right angles to [11-20]": {"film": {"5 nm": 11.7, "10 nm": 10.0, "20 nm": 9.14}, "line": {"5 nm": 20.8, "10 nm": 15.1, "20 nm": 11.8}}, "(10-10), with the current along [-12-10]": {"film": {"5 nm": 23.6, "10 nm": 15.9, "20 nm": 11.9}, "line": {"5 nm": 28.2, "10 nm": 18.0, "20 nm": 12.8}}, "(10-10), with the current at right angles to [-12-10]": {"film": {"5 nm": 59.9, "10 nm": 48.0, "20 nm": 40.6}, "line": {"5 nm": 83.9, "10 nm": 61.7, "20 nm": 48.1}}, "(11-20), with the current along [1-100]": {"film": {"5 nm": 17.3, "10 nm": 13.3, "20 nm": 10.9}, "line": {"5 nm": 20.8, "10 nm": 15.1, "20 nm": 11.8}}, "(11-20), with the current at right angles to [1-100]": {"film": {"5 nm": 60.8, "10 nm": 48.4, "20 nm": 40.7}, "line": {"5 nm": 84.0, "10 nm": 61.7, "20 nm": 48.1}}, "(10-11), with the current along [-12-10]": {"film": {"5 nm": 23.5, "10 nm": 15.8, "20 nm": 11.8}, "line": {"5 nm": 28.3, "10 nm": 18.1, "20 nm": 12.9}}, "(10-11), with the current at right angles to [-12-10]": {"film": {"5 nm": 71.8, "10 nm": 52.1, "20 nm": 41.6}, "line": {"5 nm": 102.0, "10 nm": 67.3, "20 nm": 49.4}}}, "mean_resistivity_of_a_10_nm_line": {"range_across_methods_as_percent_of_their_mean": 9.7, "over_copper's_in_the_same_functional": {"r²SCAN": 5.34, "PBEsol": 5.65, "RPBE": 5.5}}, "mean_resistivity_of_a_5_nm_line": {"range_across_methods_as_percent_of_their_mean": 9.0, "over_copper's_in_the_same_functional": {"r²SCAN": 4.93, "PBEsol": 5.23, "RPBE": 5.07}}, "run_times": ["r²SCAN relaxation of the crystal, with a search for lower electronic states, in the DFT code (8 atoms): 46 s on 32 vCPUs (AMD EPYC).", "PBEsol relaxation of the crystal, with a search for lower electronic states, in the DFT code (8 atoms): 38 s on 32 vCPUs (AMD EPYC).", "RPBE relaxation of the crystal, with a search for lower electronic states, in the DFT code (8 atoms): 54 s on 32 vCPUs (AMD EPYC).", "r²SCAN phonons and phonon-limited resistivity, in the DFT code (8 atoms): 538 s on 32 vCPUs (AMD EPYC).", "PBEsol phonons and phonon-limited resistivity, in the DFT code (8 atoms): 433 s on 32 vCPUs (AMD EPYC).", "RPBE phonons and phonon-limited resistivity, in the DFT code (8 atoms): 352 s on 32 vCPUs (AMD EPYC)."]}